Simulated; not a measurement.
{"formula": "K4Tl3ScO8", "space_group": "R-3m", "property": "effective masses", "method": {"name": "r²SCAN without spin–orbit coupling or phonons, as the bare bands' conductivity masses, averaged over each edge's carriers at 300 K", "program": "The DFT code and BoltzTraP2 26.3.1", "known_error": "In our tests against HSE06 with spin–orbit coupling, r²SCAN's mean masses were 8% off for the electrons of 12 semiconductors and 13% off for the holes of nine, which were mostly too light."}, "notes": ["A carrier's mass is the harmonic mean over directions.", "The distance to the next band is the least at one k-point, among the states within 0.1 eV of the edge.", "The calculated cell is nearly 4 copies of a smaller one. That folds the bands, so the next band can be the same one, brought from another wavevector.", "The remaining notes are on the crystal's structure and ground state.", "The gap in r²SCAN is typically 20 to 30% too narrow, by our tests."], "structure": {"cell": {"a": 6.78, "c": 18.365}, "sites": [["K", "3a", 0, 0, 0], ["K", "9e", 0.5, 0, 0], ["Tl", "9d", 0.5, 0, 0.5], ["Sc", "3b", 0, 0, 0.5], ["O", "6c", 0, 0, 0.2314], ["O", "18h", 0.1574, 0.8426, 0.5636]], "relaxed_in": "r²SCAN", "starting_structure": "a calculated one from the Alexandria database"}, "values": {"electron_mass_mₑ": 0.35, "electron_masses_by_direction_mₑ": {"in the ab plane": 0.31, "along c": 0.5}, "electron_density_of_states_mass_mₑ": 0.35, "effective_density_of_conduction_states_at_300_K_per_cm3": 5.2e+18, "distance_to_the_next_conduction_band_eV": 1.92, "hole_mass_mₑ": 2.0, "hole_masses_by_direction_mₑ": {"in the ab plane": 1.6, "along c": 4.1}, "hole_density_of_states_mass_mₑ": 2.0, "effective_density_of_valence_states_at_300_K_per_cm3": 7.4e+19, "distance_to_the_next_valence_band_eV": 0.04}, "ground_state": {"method": "r²SCAN", "program": "dft", "energy_above_hull_meV_per_atom": 29, "magnetic_order": "none"}, "run_times": {"this_property": ["r²SCAN single point with band energies, 2 runs (16 atoms, 50 k-points): 6 s (bands at 32 k-points) and 13 s (bands at 33 k-points) on 4 vCPUs.", "r²SCAN single point with band energies, 4 runs (16 atoms, 50 k-points): from 12 s (bands at 135 k-points) to 25 s (bands at 320 k-points) on 16 vCPUs (Intel Xeon), summing to 66 s.", "BoltzTraP2, band interpolation and Boltzmann transport (16 atoms, 6 bands, 249 irreducible k-points): 10 s on 4 vCPUs (AMD EPYC).", "Together these used 20 vCPU-minutes."]}}